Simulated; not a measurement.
{"formula": "AgIn", "space_group": "Pmmn", "property": "optical response and colour of a metal", "method": {"name": "r²SCAN", "program": "dft", "known_error": "In our tests on 21 metals, its reflectance near 633 nm missed the measured one by 4 percentage points in the median, but by 19 to 28 in copper, TiN and AuAl₂, and in an earlier test by 38 in VN."}, "notes": ["The spectrum is that of independent particles, without local fields or spin–orbit coupling. The free electrons' damping isn't calculated, but taken as 0.1 eV. The transitions between bands are smeared by 0.1 eV, and their lifetimes, which would smooth peaks and dips, are left out.", "A reflectance is a flat surface's at normal incidence, and the colour is that of its mirror reflection in daylight. They and ε are means over polarisations. The film is free-standing and has that mean ε, and the sunlight is AM1.5G. The sphere is far smaller than the wavelength, and a value for a range is a mean over photon energy. The dip is the lowest clear local minimum from 390 to 750 nm, and its place is only rough.", "r²SCAN puts the filled d bands of Ag too high, so any transitions from them begin too low, in a true metal by some tenths of an eV.", "The lowest plasmon is taken as the first energy at which ε₁ rises through zero with an ε₂ under 2, or under 5 if that zero is sharp. The strongest peak of energy loss can lie far higher. Over 8 eV ε₁ often grazes zero, so the plasmon can be many eV wide, and another zero could have counted. Its energy hasn't been tested against measurement."], "values": {"unscreened_plasma_energy_of_free_electrons_eV": 7.21, "least_unscreened_plasma_energy_over_polarisations_eV": 6.34, "polarisation_of_plasmon_and_onset": "along a", "lowest_plasmon_eV": 9.78, "interband_onset_eV": null, "reflectance_percent": {"450 nm": 80, "550 nm": 79, "633 nm": 79, "650 nm": 78}, "permittivity_at_633_nm": {"ε1": -24, "ε2": 21}, "dip_in_reflectance": {"wavelength_nm": 680, "reflectance_percent": 78}, "interband_ε2": {"0.5 eV": 74, "0.75 eV": 87, "1 eV": 78, "1.25 eV": 51, "1.5 eV": 31, "2 eV": 19, "3 eV": 8.1, "5 eV": 2.1}, "plasmonic_quality_−ε1/ε2_at_633_nm": 1.2, "colour_CIELAB": {"L*": 91, "a*": 0, "b*": -1, "C*": 1}, "sunlight_absorbed_by_an_opaque_piece_percent": 19, "daylight_through_a_10_nm_film_percent": 18, "width_of_hyperbolic_range_eV": 0.0, "absorption_of_a_small_sphere_in_water_um2_per_um3": {"400 to 700 nm": 7.3, "700 to 1350 nm": 2.3}, "mean_interband_ε2_from_800_to_2500_nm": 66}, "structure": {"origin_choice": 2, "cell": {"a": 3.132, "b": 5.21, "c": 5.044}, "sites": [["Ag", "2a", 0.25, 0.25, 0.1016], ["In", "2b", 0.25, 0.75, 0.3897]], "relaxed_in": "r²SCAN", "starting_structure": "a calculated one from the Alexandria database"}, "ground_state": {"method": "r²SCAN", "program": "dft", "energy_above_hull_meV_per_atom": 62, "magnetic_order": "none"}, "notes_on_the_results": {"notes": ["The free electrons' plasma energy is 7.21 eV (7.8 along a, 7.5 along b and 6.3 along c). The plasmon is given for light polarised along a, where the crystal conducts best. With the transitions between bands, the lowest plasmon lies at 9.78 eV, where that polarisation's ε₁ rises through zero and ε₂, with the free electrons' part, is 0.98.", "Up to 8 eV, the mean ε₂ of the transitions between bands has a local peak of 87 at 0.8 eV. For light polarised along a, the ε₂ of the transitions between bands is already over 1 at 0.3 eV, the lowest energy that is looked at, so no onset is given. A clear window, in which it stays under 1 just above the plasmon, is looked for only where the plasmon lies under 5 eV.", "At 633 nm, by axis, ε is −38 + 17i along a, −31 + 16i along b and −3.5 + 29i along c. Depending on the polarisation, it reflects 88% along a, 86% along b and 62% along c, a contrast of 27 points by the unrounded values.", "Between 0.5 and 5 eV, a small sphere of it in water absorbs with its most prominent peak at 4.82 eV, where its cross-section for each volume is 263 μm² per μm³ and ε is −3.4 + 1.5i for the polarisation that absorbs most. The sphere's plasmon needs ε₁ near −3.5 and a small ε₂.", "The remaining notes are on the crystal's structure and ground state.", "Another structure of this formula, one from Alexandria in space group Pnma, lies 26 meV per atom below the crystal."]}, "run_times": {"this_property": ["r²SCAN single point with independent-particle optics (4 atoms, 756 k-points, 378-point k-mesh for the optics, 59 bands, k·p interpolation between the k-points): 51 s on 4 vCPUs (Intel Xeon)."]}}